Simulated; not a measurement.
{"material": "amorphous SiO₂/largely crystalline HfO₂ with an oxide layer of 75% Tl and 25% Lu", "family": "dipole layers between amorphous silica and largely crystalline hafnia", "design": {"dopant": "Tl", "codopant": "Lu", "share": 25}, "added_cations_1e14_per_cm2": {"Lu": 1.81, "Tl": 5.44}, "method": "Learned potentials made this structure. NEP89 quenched the two films, and PET-MAD relaxed them, and then, with every mass set to 25 u, melted the middle of the stack at 5000 K, held it at 3200 K for 4.5 ps, cooled it to 1400 K in 9 ps and then to 100 K, and relaxed it. r²SCAN at 500 eV (PAW, Γ point, dipole correction) then relaxed it for up to 12 steps, towards 0.12 eV/Å. Atoms tagged 0 stayed where the potentials put them, and those tagged 2 moved as one body. The undoped stacks' and crystalline oxides' values were calculated beforehand in the DFT code, with the same PAW files. A threshold shift is the vacuum step of a blank, which is the same stack with a layer of HfO₂, less this stack's.", "check_against_measurements": "This method missed its check: for six elements, differences between mean shifts were 0.32 V off, where 0.25 was allowed and predicting no change gives 0.44. That supports a large change's direction, and not its size. The other quantities are unchecked. No measured shift was compared for Lu. No measured shift was compared for Tl.", "limits": "There is no silicon channel, gate metal or fixed charge, and the layer was put at the interface by hand. The potentials have no explicit long-range electrostatics. PET-MAD's energies favour large dipoles more than r²SCAN's do, so it probably exaggerates differences between layers. The slab's free faces can set its gap. The melt's height is fixed by an assumed volume for each oxide, which the added thickness mostly repeats.", "note": "This is one small glass. Its step scatters from glass to glass by 0.6 to 1.2 V, depending on the layer, so only the mean of many is a prediction. A state's shares are as the DFT code divides it among the atoms, and another division would give other shares.", "zero_of_the_shifts": "The blank only adds HfO₂ to HfO₂, which should shift nothing, yet its vacuum step lies 0.26 ± 0.05 V from that of the stack with no layer, for an unknown cause. So the zero of these shifts is unsure by about that much, and those from the blank were mostly more negative than the measured ones.", "threshold_shift_of_all_cells_V": {"mean": -0.872, "standard_error": 0.071, "cells": 125, "mean_from_the_stack_with_no_layer": -0.607}, "r2SCAN": {"vacuum_step_hafnia_less_silica_eV": -1.622, "slab_gap_eV": 3.847, "highest_filled_state_shares": {"O": 0.69, "Si": 0.0, "Hf": 0.05, "Tl": 0.26, "Lu": 0.0}, "lowest_empty_state_shares": {"O": 0.42, "Si": 0.0, "Hf": 0.43, "Tl": 0.15, "Lu": 0.0}, "threshold_shift_V": 0.033, "largest_force_left_eV_per_angstrom": 0.109, "dopants": {"Lu": {"effective_coordination_number": 5.27, "oxygen_bond_angstrom": 2.213, "share_of_its_oxygens_on_Si": 0.56, "share_of_its_oxygens_on_Hf": 0.44}, "Tl": {"effective_coordination_number": 5.21, "oxygen_bond_angstrom": 2.821, "share_of_its_oxygens_on_Si": 0.5, "share_of_its_oxygens_on_Hf": 0.6}}, "Si_O_Si_bridges": 45, "oxygens_on_one_Si": 7, "O_O_bonds": 0}, "structure_from_the_learned_potentials": {"cell_angstrom": [10.5, 10.5, 29.0], "elements": "O Si O O Si O O O O O O O Si Si O O Si Si O O Si O O O O O O Si Si O Si Si O Si Si Si O Si O O O Si Si O O O O O Si Si O O Si Si O O O O O O Si O O O O Si O O O O Si O O O O Hf O O Hf O O O O O O O Hf O O O O O O Hf O O O O Hf O O O Hf Hf O O Hf Hf O O O O O O O O Hf O Hf O Hf Hf O Hf O Hf O Hf O Hf Hf O Hf O O Hf O Hf Hf O O Hf O Hf Tl Tl O O O Lu Tl Tl Lu O O Tl O Tl", "tags": "11101010001001110000010010011111101100010101111100010010000101001011001012222211221111222121212211221211112221111112122212222121211121212221121111111111111111", "positions_angstrom": [[4.923, 3.886, 9.86], [2.426, 9.2, 11.769], [0.152, 1.832, 10.251], [10.174, 3.996, 5.165], [5.001, 3.691, 11.475], [6.128, 1.006, 5.643], [3.535, 1.726, 9.179], [4.032, 7.667, 8.266], [0.287, 7.834, 7.481], [8.171, 8.088, 7.83], [5.824, 1.372, 10.261], [9.475, 1.37, 5.556], [5.433, 10.312, 6.537], [3.545, 3.351, 9.179], [9.766, 8.631, 9.859], [9.028, 0.154, 11.466], [9.619, 8.668, 8.231], [2.504, 10.096, 6.799], [2.319, 4.42, 5.543], [2.261, 8.677, 5.997], [0.765, 8.012, 5.936], [6.845, 6.815, 9.93], [1.303, 0.606, 6.426], [10.314, 9.224, 5.326], [6.137, 7.492, 12.476], [5.412, 8.695, 6.22], [7.575, 3.194, 5.467], [1.861, 3.916, 13.499], [4.198, 0.936, 10.505], [4.031, 2.396, 11.684], [6.463, 6.319, 11.424], [9.078, 1.514, 10.595], [10.233, 4.312, 9.804], [4.936, 7.294, 6.962], [7.793, 3.785, 12.446], [0.789, 3.299, 10.562], [6.409, 2.52, 7.769], [6.594, 1.3, 8.83], [6.242, 6.45, 7.409], [2.193, 3.752, 9.958], [8.523, 5.543, 8.389], [9.739, 9.196, 11.417], [10.264, 0.127, 6.21], [8.156, 1.324, 9.29], [0.943, 3.535, 12.152], [2.652, 8.206, 10.474], [7.749, 5.391, 11.997], [5.126, 5.379, 11.725], [9.132, 2.937, 5.873], [0.816, 5.0, 5.797], [6.099, 10.469, 8.02], [2.941, 8.434, 13.084], [6.217, 2.586, 6.144], [9.75, 4.507, 8.263], [3.066, 0.203, 11.603], [9.269, 3.171, 7.478], [0.504, 5.069, 7.395], [4.152, 6.164, 6.086], [0.719, 6.55, 5.233], [4.553, 9.847, 9.936], [3.755, 4.588, 6.316], [3.068, 4.934, 13.186], [2.544, 9.824, 8.391], [3.454, 4.271, 7.88], [0.802, 9.39, 11.879], [7.463, 6.754, 8.402], [6.263, 3.27, 12.425], [8.596, 2.8, 11.468], [3.888, 0.28, 6.396], [4.923, 3.544, 5.818], [3.509, 8.851, 9.246], [9.679, 10.195, 7.673], [4.24, 2.697, 18.005], [2.709, 2.436, 21.815], [10.483, 2.428, 22.01], [4.113, 7.677, 22.305], [2.741, 0.679, 23.766], [7.993, 0.68, 23.766], [1.596, 2.02, 20.067], [10.472, 0.737, 20.201], [10.477, 5.924, 22.014], [7.987, 4.179, 23.781], [4.261, 4.042, 20.226], [3.683, 7.252, 15.677], [4.4, 8.758, 17.608], [2.388, 4.163, 16.787], [9.36, 4.175, 22.305], [2.737, 4.176, 23.776], [0.302, 0.673, 23.825], [1.773, 1.466, 18.2], [2.7, 5.922, 21.818], [9.457, 4.444, 20.135], [7.95, 5.922, 21.82], [8.086, 4.903, 18.649], [7.96, 2.438, 21.82], [10.483, 9.423, 22.006], [9.118, 6.292, 15.293], [10.464, 2.535, 16.035], [1.45, 2.427, 23.397], [7.99, 7.675, 23.771], [7.402, 6.688, 17.919], [5.548, 7.682, 23.835], [9.593, 4.277, 15.366], [9.145, 7.544, 16.945], [0.748, 4.73, 14.36], [1.601, 3.961, 19.62], [4.113, 4.179, 22.305], [6.702, 2.43, 23.402], [5.229, 9.427, 22.013], [4.887, 5.713, 17.679], [9.416, 9.217, 18.159], [8.363, 3.724, 13.941], [10.296, 7.612, 20.258], [7.483, 8.332, 15.905], [6.925, 3.41, 19.193], [0.298, 7.676, 23.83], [5.662, 7.252, 16.666], [5.553, 0.679, 23.828], [9.365, 7.673, 22.302], [5.546, 4.179, 23.834], [0.303, 9.386, 19.506], [4.119, 0.68, 22.301], [2.738, 7.675, 23.772], [6.697, 5.928, 23.405], [5.234, 2.431, 22.012], [5.354, 2.385, 19.62], [5.226, 5.93, 22.019], [0.509, 5.729, 19.762], [2.707, 9.426, 21.817], [3.417, 4.595, 18.426], [2.496, 7.729, 17.221], [0.686, 7.945, 16.451], [1.449, 9.423, 23.397], [2.213, 6.36, 18.654], [7.959, 9.426, 21.818], [1.917, 2.356, 16.295], [0.295, 4.174, 23.831], [9.37, 0.675, 22.3], [6.7, 9.427, 23.399], [9.918, 5.949, 18.091], [3.505, 0.993, 20.121], [1.446, 5.923, 23.401], [3.163, 0.655, 16.221], [3.684, 0.208, 18.096], [8.516, 1.37, 17.458], [6.721, 8.987, 19.527], [5.635, 0.577, 18.728], [8.277, 4.02, 16.924], [2.067, 9.304, 18.574], [4.18, 6.705, 13.602], [0.567, 6.363, 11.939], [0.942, 9.775, 14.695], [7.737, 7.34, 14.001], [2.346, 2.572, 14.283], [5.973, 6.303, 14.914], [4.384, 0.898, 13.892], [9.066, 8.209, 12.488], [5.773, 3.74, 15.759]]}, "structure_after_r2SCAN": {"cell_angstrom": [10.5, 10.5, 29.0], "elements": "O Si O O Si O O O O O O O Si Si O O Si Si O O Si O O O O O O Si Si O Si Si O Si Si Si O Si O O O Si Si O O O O O Si Si O O Si Si O O O O O O Si O O O O Si O O O O Si O O O O Hf O O Hf O O O O O O O Hf O O O O O O Hf O O O O Hf O O O Hf Hf O O Hf Hf O O O O O O O O Hf O Hf O Hf Hf O Hf O Hf O Hf O Hf Hf O Hf O O Hf O Hf Hf O O Hf O Hf Tl Tl O O O Lu Tl Tl Lu O O Tl O Tl", "tags": "11101010001001110000010010011111101100010101111100010010000101001011001012222211221111222121212211221211112221111112122212222121211121212221121111111111111111", "positions_angstrom": [[4.929, 3.883, 9.854], [2.413, 9.226, 11.745], [0.142, 1.826, 10.224], [10.174, 3.996, 5.165], [4.993, 3.702, 11.469], [6.128, 1.006, 5.643], [3.553, 1.721, 9.154], [4.032, 7.667, 8.266], [0.287, 7.834, 7.481], [8.171, 8.088, 7.83], [5.828, 1.361, 10.262], [9.475, 1.37, 5.556], [5.433, 10.312, 6.537], [3.553, 3.344, 9.169], [9.765, 8.643, 9.857], [9.017, 0.178, 11.466], [9.619, 8.668, 8.231], [2.504, 10.096, 6.799], [2.319, 4.42, 5.543], [2.261, 8.677, 5.997], [0.765, 8.012, 5.936], [6.849, 6.819, 9.923], [1.303, 0.606, 6.426], [10.314, 9.224, 5.326], [6.119, 7.517, 12.433], [5.412, 8.695, 6.22], [7.575, 3.194, 5.467], [1.856, 3.933, 13.451], [4.2, 0.937, 10.488], [4.03, 2.402, 11.672], [6.456, 6.324, 11.407], [9.069, 1.527, 10.577], [10.239, 4.311, 9.798], [4.936, 7.294, 6.962], [7.787, 3.792, 12.434], [0.792, 3.284, 10.538], [6.409, 2.52, 7.769], [6.594, 1.3, 8.83], [6.242, 6.45, 7.409], [2.197, 3.729, 9.943], [8.523, 5.543, 8.389], [9.734, 9.226, 11.401], [10.264, 0.127, 6.21], [8.157, 1.315, 9.274], [0.941, 3.514, 12.124], [2.639, 8.215, 10.467], [7.736, 5.406, 12.009], [5.125, 5.388, 11.707], [9.132, 2.937, 5.873], [0.816, 5.0, 5.797], [6.099, 10.469, 8.02], [2.927, 8.473, 13.066], [6.217, 2.586, 6.144], [9.75, 4.507, 8.263], [3.058, 0.222, 11.575], [9.269, 3.171, 7.478], [0.504, 5.069, 7.395], [4.152, 6.164, 6.086], [0.719, 6.55, 5.233], [4.555, 9.839, 9.938], [3.755, 4.588, 6.316], [3.066, 4.942, 13.125], [2.544, 9.824, 8.391], [3.454, 4.271, 7.88], [0.794, 9.432, 11.859], [7.463, 6.754, 8.402], [6.255, 3.283, 12.421], [8.58, 2.829, 11.425], [3.888, 0.28, 6.396], [4.923, 3.544, 5.818], [3.508, 8.851, 9.243], [9.679, 10.195, 7.673], [4.139, 2.759, 17.948], [2.568, 2.519, 21.722], [10.343, 2.511, 21.917], [3.973, 7.76, 22.212], [2.601, 0.762, 23.673], [7.852, 0.763, 23.673], [1.512, 2.096, 19.955], [10.397, 0.807, 20.105], [10.336, 6.007, 21.921], [7.846, 4.262, 23.688], [4.153, 4.132, 20.151], [3.68, 7.35, 15.605], [4.396, 8.827, 17.554], [2.351, 4.262, 16.69], [9.219, 4.258, 22.212], [2.596, 4.259, 23.682], [0.162, 0.756, 23.732], [1.715, 1.488, 18.115], [2.56, 6.005, 21.725], [9.371, 4.519, 20.052], [7.81, 6.005, 21.727], [8.023, 4.971, 18.557], [7.819, 2.521, 21.726], [10.343, 9.506, 21.913], [9.108, 6.337, 15.229], [10.475, 2.603, 16.011], [1.31, 2.51, 23.304], [7.849, 7.758, 23.678], [7.366, 6.761, 17.831], [5.408, 7.765, 23.742], [9.595, 4.324, 15.321], [9.139, 7.605, 16.868], [0.732, 4.763, 14.283], [1.509, 4.023, 19.498], [3.972, 4.262, 22.212], [6.561, 2.513, 23.309], [5.089, 9.51, 21.92], [4.83, 5.8, 17.608], [9.409, 9.285, 18.072], [8.38, 3.699, 13.917], [10.242, 7.688, 20.174], [7.471, 8.4, 15.83], [6.798, 3.546, 19.106], [0.158, 7.759, 23.737], [5.639, 7.335, 16.602], [5.412, 0.762, 23.734], [9.224, 7.756, 22.209], [5.405, 4.262, 23.741], [0.272, 9.453, 19.434], [3.978, 0.764, 22.208], [2.597, 7.758, 23.679], [6.556, 6.011, 23.312], [5.094, 2.514, 21.919], [5.267, 2.473, 19.56], [5.086, 6.013, 21.926], [0.442, 5.797, 19.691], [2.567, 9.509, 21.724], [3.356, 4.688, 18.342], [2.478, 7.787, 17.159], [0.683, 7.999, 16.379], [1.309, 9.506, 23.304], [2.162, 6.437, 18.603], [7.819, 9.509, 21.725], [1.934, 2.427, 16.251], [0.155, 4.257, 23.738], [9.229, 0.758, 22.207], [6.559, 9.51, 23.306], [9.88, 6.013, 18.007], [3.423, 1.063, 20.053], [1.305, 6.006, 23.308], [3.176, 0.704, 16.157], [3.654, 0.259, 18.036], [8.58, 1.45, 17.46], [6.67, 9.072, 19.416], [5.591, 0.668, 18.695], [8.241, 4.065, 16.853], [2.038, 9.352, 18.498], [4.161, 6.73, 13.556], [0.527, 6.355, 11.859], [1.01, 9.887, 14.642], [7.721, 7.385, 13.954], [2.35, 2.602, 14.248], [5.959, 6.337, 14.867], [4.455, 0.945, 13.864], [9.066, 8.231, 12.464], [5.74, 3.828, 15.705]]}, "run_times": ["melt and quench of 2 cells with the learned potential PET-MAD, 64 runs (158 atoms): 1,978 to 5,809 s each on 4 vCPUs (AMD EPYC, Intel Xeon).", "r²SCAN relaxation, 126 runs (158 atoms): 113 to 1,008 s each on 16 vCPUs (AMD EPYC, Intel Xeon).", "HSE06 single point, 3 runs (158 atoms): 393 to 486 s each on 16 vCPUs (AMD EPYC)."]}